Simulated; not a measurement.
{"formula": "Sn4AsTe7", "space_group": "P-3m1", "property": "Mössbauer parameters", "of": {"nucleus": "119Sn"}, "method": {"name": "r²SCAN+rVV10", "program": "dft", "known_error": "In our tests its isomer shifts missed 27 measured ones by 0.12 mm/s on average, and its splittings were typically a quarter off, and too large for tin(II)."}, "notes": ["The parameters are for atoms at rest. Velocities are for the γ ray of 23.87 keV. The splitting has the sign of eQVzz, for the excited level's tabulated quadrupole moment Q of −132 mb (Stone, IAEA, INDC(NDS)-0833, 2021). A site's number counts its element's sites in the structure's order.", "The isomer shift is against CaSnO₃ or SnO₂, from the density at the nucleus by a straight line that is fitted to the measured shifts of 27 sites. How well it ranks similar crystals hasn't been tested.", "Spin–orbit coupling is left out, which can move the gradients at and beside Sn and Te. In our tests it moved some heavy elements' by next to nothing, and Bi's in Bi₂Se₃ by over half."], "values": {"sites": {"Sn1": {"isomer_shift_mm_per_s": 2.85, "quadrupole_splitting_mm_per_s": 0.13, "Vzz_1e21_V_per_m2": -1.51, "asymmetry": 0, "Vzz_axis": "along c"}, "Sn2": {"isomer_shift_mm_per_s": 2.55, "quadrupole_splitting_mm_per_s": -0.03, "Vzz_1e21_V_per_m2": 0.4, "asymmetry": 0, "Vzz_axis": "along c"}}, "mean_isomer_shift_mm_per_s": 2.7}, "structure": {"cell": {"a": 4.219, "c": 24.16}, "sites": [["Sn", "2d", "1/3", "2/3", 0.1571], ["Sn", "2d", "1/3", "2/3", 0.4187], ["As", "1a", 0, 0, 0], ["Te", "1b", 0, 0, 0.5], ["Te", "2c", 0, 0, 0.2253], ["Te", "2d", "1/3", "2/3", 0.6502], ["Te", "2d", "1/3", "2/3", 0.9322]], "relaxed_in": "r²SCAN+rVV10", "starting_structure": "a guess, made by putting other elements into another crystal's structure, and relaxing or resizing it with learned potentials"}, "ground_state": {"method": "r²SCAN+rVV10", "program": "dft", "energy_above_hull_meV_per_atom": 8, "magnetic_order": "none"}, "notes_on_the_results": {"notes": ["At Sn1, a coarser mesh of k-points changes the quadrupole splitting by 0.01 mm/s.", "By Löwdin's projections, Sn1's valence shell holds 1.72 s and 2.16 p electrons, of which the p orbital along the axis of Vzz holds 0.75 electrons, and the two across it 0.71 each on average; Sn2's valence shell holds 1.63 s and 2.21 p electrons, of which the p orbital along the axis of Vzz holds 0.74 electrons, and the two across it 0.73 each on average. These counts move charge from anions to cations, so they compare only between sites with like neighbours, and to about 0.03 electron. In our tests an imbalance of under 0.2 electron followed the gradient poorly. In a few test crystals an s electron was worth about +3.6 mm/s of shift, and a p electron −0.4."]}, "run_times": {"this_property": ["r²SCAN+rVV10 single point with electric field gradients, 2 runs (12 atoms): 12 s (288 k-points) and 16 s (576 k-points) on 16 vCPUs (AMD EPYC).", "r²SCAN+rVV10 single point (12 atoms, 288 k-points): 18 s on 16 vCPUs (AMD EPYC).", "Together these used 12 vCPU-minutes."]}}